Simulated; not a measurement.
{"formula": "Ba2La(CO3)3F", "space_group": "P2_1/m", "property": "infrared spectrum", "method": {"name": "r²SCAN, from the harmonic vibrations at Γ and the Born charges", "program": "dft", "known_error": "In our tests of r²SCAN on 200 measured infrared and Raman lines of 41 crystals, half of the frequencies were within 1.6% and nine in ten within 7%, soft ones worst, but no intensity was compared with a measurement."}, "notes": ["By symmetry, the optical modes are 29Ag + 19Bg, seen in Raman spectra alone; and 18Au + 27Bu, seen in infrared spectra alone.", "Only a few kinds of bond are examined in naming a mode's motion, so it may also stretch others.", "The lines are at their harmonic, transverse frequencies. Stability away from Γ wasn't calculated. Intensities are areas, averaged over directions and for a mole of the formula as it's written. A relative one has the largest as 100, and is null where symmetry forbids the line. Brackets give the direction of the field that is absorbed. Only the main shares of the kinetic energy are given.", "The remaining notes are on the crystal's structure and ground state.", "The gap in r²SCAN is typically 20 to 30% too narrow, by our tests."], "structure": {"cell": {"a": 6.656, "b": 5.118, "c": 13.144, "beta": 102.64}, "sites": [["Ba", "2e", 0.2152, 0.25, 0.4251], ["Ba", "2e", 0.2742, 0.25, 0.0835], ["La", "2e", 0.2262, 0.25, 0.7384], ["C", "2e", 0.6681, 0.25, 0.372], ["C", "2e", 0.7459, 0.25, 0.0718], ["C", "2e", 0.7856, 0.25, 0.7734], ["O", "2e", 0.611, 0.25, 0.799], ["O", "2e", 0.8083, 0.25, 0.3171], ["O", "2e", 0.8664, 0.25, 0.0086], ["O", "4f", 0.1221, 0.5338, 0.2375], ["O", "4f", 0.3215, 0.5322, 0.8989], ["O", "4f", 0.4016, 0.5309, 0.6039], ["F", "2e", 0.9814, 0.25, 0.5711]], "relaxed_in": "r²SCAN", "starting_structure": "a calculated one from the Materials Project"}, "values": {"infrared_active_lines": 45, "strongest_line_cm-1": 1424, "its_intensity_km_per_mol": 3317, "total_intensity_km_per_mol": 11494, "highest_polar_longitudinal_frequency_cm-1": 1552, "lines": [{"frequency_cm-1": 56, "symmetry": "Ag", "relative_intensity": null, "raman_active": true, "kinetic_energy": "La 44%, Ba 26%, O 24%"}, {"frequency_cm-1": 61, "symmetry": "Bu (⊥ b)", "relative_intensity": 0, "raman_active": false, "kinetic_energy": "Ba 77%, O 15%"}, {"frequency_cm-1": 67, "symmetry": "Au (∥ b)", "relative_intensity": 0, "raman_active": false, "kinetic_energy": "Ba 89%"}, {"frequency_cm-1": 68, "symmetry": "Bg", "relative_intensity": null, "raman_active": true, "kinetic_energy": "Ba 47%, La 29%, O 19%"}, {"frequency_cm-1": 82, "symmetry": "Ag", "relative_intensity": null, "raman_active": true, "kinetic_energy": "Ba 74%, La 17%"}, {"frequency_cm-1": 82, "symmetry": "Bg", "relative_intensity": null, "raman_active": true, "kinetic_energy": "Ba 42%, La 31%, O 19%"}, {"frequency_cm-1": 84, "symmetry": "Bg", "relative_intensity": null, "raman_active": true, "kinetic_energy": "Ba 92%"}, {"frequency_cm-1": 97, "symmetry": "Au (∥ b)", "relative_intensity": 0, "raman_active": false, "kinetic_energy": "Ba 43%, La 41%"}, {"frequency_cm-1": 97, "symmetry": "Ag", "relative_intensity": null, "raman_active": true, "kinetic_energy": "Ba 79%"}, {"frequency_cm-1": 99, "symmetry": "Bu (⊥ b)", "relative_intensity": 0, "raman_active": false, "kinetic_energy": "Ba 76%"}, {"frequency_cm-1": 108, "symmetry": "Ag", "relative_intensity": null, "raman_active": true, "kinetic_energy": "Ba 47%, La 36%"}, {"frequency_cm-1": 111, "symmetry": "Bu (⊥ b)", "relative_intensity": 0, "raman_active": false, "kinetic_energy": "Ba 46%, La 40%"}, {"frequency_cm-1": 115, "symmetry": "Ag", "relative_intensity": null, "raman_active": true, "kinetic_energy": "Ba 75%"}, {"frequency_cm-1": 116, "symmetry": "Au (∥ b)", "relative_intensity": 2, "raman_active": false, "kinetic_energy": "O 86%", "motion": "turns CO₃ groups"}, {"frequency_cm-1": 119, "symmetry": "Bg", "relative_intensity": null, "raman_active": true, "kinetic_energy": "O 82%"}, {"frequency_cm-1": 128, "symmetry": "Ag", "relative_intensity": null, "raman_active": true, "kinetic_energy": "Ba 67%, La 20%"}, {"frequency_cm-1": 131, "symmetry": "Au (∥ b)", "relative_intensity": 0, "raman_active": false, "kinetic_energy": "O 87%", "motion": "turns CO₃ groups"}, {"frequency_cm-1": 134, "symmetry": "Bu (⊥ b)", "relative_intensity": 3, "raman_active": false, "kinetic_energy": "Ba 52%, La 22%, O 21%"}, {"frequency_cm-1": 141, "symmetry": "Bg", "relative_intensity": null, "raman_active": true, "kinetic_energy": "O 93%", "motion": "turns CO₃ groups"}, {"frequency_cm-1": 146, "symmetry": "Bu (⊥ b)", "relative_intensity": 3, "raman_active": false, "kinetic_energy": "O 67%"}, {"frequency_cm-1": 147, "symmetry": "Au (∥ b)", "relative_intensity": 2, "raman_active": false, "kinetic_energy": "F 52%, O 39%"}, {"frequency_cm-1": 149, "symmetry": "Ag", "relative_intensity": null, "raman_active": true, "kinetic_energy": "O 68%", "motion": "shifts CO₃ groups"}, {"frequency_cm-1": 152, "symmetry": "Bg", "relative_intensity": null, "raman_active": true, "kinetic_energy": "O 76%, F 17%", "motion": "turns CO₃ groups"}, {"frequency_cm-1": 154, "symmetry": "Au (∥ b)", "relative_intensity": 0, "raman_active": false, "kinetic_energy": "O 88%", "motion": "turns CO₃ groups"}, {"frequency_cm-1": 158, "symmetry": "Bg", "relative_intensity": null, "raman_active": true, "kinetic_energy": "O 74%", "motion": "shifts CO₃ groups"}, {"frequency_cm-1": 158, "symmetry": "Ag", "relative_intensity": null, "raman_active": true, "kinetic_energy": "O 71%"}, {"frequency_cm-1": 160, "symmetry": "Au (∥ b)", "relative_intensity": 9, "raman_active": false, "kinetic_energy": "O 68%, La 16%", "motion": "shifts CO₃ groups"}, {"frequency_cm-1": 166, "symmetry": "Bu (⊥ b)", "relative_intensity": 4, "raman_active": false, "kinetic_energy": "O 63%", "motion": "shifts CO₃ groups"}, {"frequency_cm-1": 171, "symmetry": "Au (∥ b)", "relative_intensity": 3, "raman_active": false, "kinetic_energy": "O 76%"}, {"frequency_cm-1": 174, "symmetry": "Bu (⊥ b)", "relative_intensity": 0, "raman_active": false, "kinetic_energy": "O 61%", "motion": "shifts CO₃ groups"}, {"frequency_cm-1": 177, "symmetry": "Bg", "relative_intensity": null, "raman_active": true, "kinetic_energy": "O 60%, F 19%"}, {"frequency_cm-1": 177, "symmetry": "Bu (⊥ b)", "relative_intensity": 19, "raman_active": false, "kinetic_energy": "O 46%, La 19%, F 15%"}, {"frequency_cm-1": 179, "symmetry": "Bg", "relative_intensity": null, "raman_active": true, "kinetic_energy": "O 81%"}, {"frequency_cm-1": 183, "symmetry": "Ag", "relative_intensity": null, "raman_active": true, "kinetic_energy": "O 74%", "motion": "shifts CO₃ groups"}, {"frequency_cm-1": 186, "symmetry": "Ag", "relative_intensity": null, "raman_active": true, "kinetic_energy": "O 56%", "motion": "shifts CO₃ groups"}, {"frequency_cm-1": 189, "symmetry": "Au (∥ b)", "relative_intensity": 0, "raman_active": false, "kinetic_energy": "O 92%", "motion": "turns CO₃ groups"}, {"frequency_cm-1": 198, "symmetry": "Bg", "relative_intensity": null, "raman_active": true, "kinetic_energy": "O 85%", "motion": "turns CO₃ groups"}, {"frequency_cm-1": 201, "symmetry": "Bu (⊥ b)", "relative_intensity": 6, "raman_active": false, "kinetic_energy": "O 55%, La 29%"}, {"frequency_cm-1": 201, "symmetry": "Ag", "relative_intensity": null, "raman_active": true, "kinetic_energy": "O 71%", "motion": "shifts CO₃ groups"}, {"frequency_cm-1": 205, "symmetry": "Au (∥ b)", "relative_intensity": 3, "raman_active": false, "kinetic_energy": "O 80%", "motion": "turns CO₃ groups"}, {"frequency_cm-1": 210, "symmetry": "Bu (⊥ b)", "relative_intensity": 0, "raman_active": false, "kinetic_energy": "O 74%", "motion": "shifts CO₃ groups"}, {"frequency_cm-1": 212, "symmetry": "Bg", "relative_intensity": null, "raman_active": true, "kinetic_energy": "O 90%", "motion": "turns CO₃ groups"}, {"frequency_cm-1": 212, "symmetry": "Au (∥ b)", "relative_intensity": 0, "raman_active": false, "kinetic_energy": "O 93%", "motion": "turns CO₃ groups"}, {"frequency_cm-1": 215, "symmetry": "Ag", "relative_intensity": null, "raman_active": true, "kinetic_energy": "O 72%", "motion": "shifts CO₃ groups"}, {"frequency_cm-1": 217, "symmetry": "Au (∥ b)", "relative_intensity": 2, "raman_active": false, "kinetic_energy": "O 94%", "motion": "turns CO₃ groups"}, {"frequency_cm-1": 220, "symmetry": "Ag", "relative_intensity": null, "raman_active": true, "kinetic_energy": "F 51%, O 43%"}, {"frequency_cm-1": 222, "symmetry": "Bg", "relative_intensity": null, "raman_active": true, "kinetic_energy": "O 61%, F 36%"}, {"frequency_cm-1": 231, "symmetry": "Bu (⊥ b)", "relative_intensity": 3, "raman_active": false, "kinetic_energy": "O 81%", "motion": "turns CO₃ groups"}, {"frequency_cm-1": 241, "symmetry": "Bu (⊥ b)", "relative_intensity": 2, "raman_active": false, "kinetic_energy": "O 62%", "motion": "shifts CO₃ groups"}, {"frequency_cm-1": 248, "symmetry": "Ag", "relative_intensity": null, "raman_active": true, "kinetic_energy": "O 67%, F 18%"}, {"frequency_cm-1": 254, "symmetry": "Bg", "relative_intensity": null, "raman_active": true, "kinetic_energy": "O 98%", "motion": "turns CO₃ groups"}, {"frequency_cm-1": 268, "symmetry": "Bu (⊥ b)", "relative_intensity": 0, "raman_active": false, "kinetic_energy": "O 56%, F 33%"}, {"frequency_cm-1": 270, "symmetry": "Ag", "relative_intensity": null, "raman_active": true, "kinetic_energy": "O 89%", "motion": "turns CO₃ groups"}, {"frequency_cm-1": 282, "symmetry": "Bu (⊥ b)", "relative_intensity": 0, "raman_active": false, "kinetic_energy": "O 76%, F 21%", "motion": "turns CO₃ groups"}, {"frequency_cm-1": 287, "symmetry": "Ag", "relative_intensity": null, "raman_active": true, "kinetic_energy": "O 72%, F 18%"}, {"frequency_cm-1": 302, "symmetry": "Bu (⊥ b)", "relative_intensity": 2, "raman_active": false, "kinetic_energy": "F 58%, O 31%", "motion": "stretches La–F"}, {"frequency_cm-1": 306, "symmetry": "Ag", "relative_intensity": null, "raman_active": true, "kinetic_energy": "F 54%, La 21%, O 19%", "motion": "stretches La–F"}, {"frequency_cm-1": 678, "symmetry": "Bg", "relative_intensity": null, "raman_active": true, "kinetic_energy": "O 92%", "motion": "bends CO₃ groups"}, {"frequency_cm-1": 678, "symmetry": "Au (∥ b)", "relative_intensity": 0, "raman_active": false, "kinetic_energy": "O 92%", "motion": "bends CO₃ groups"}, {"frequency_cm-1": 681, "symmetry": "Ag", "relative_intensity": null, "raman_active": true, "kinetic_energy": "O 91%", "motion": "bends CO₃ groups"}, {"frequency_cm-1": 685, "symmetry": "Bu (⊥ b)", "relative_intensity": 0, "raman_active": false, "kinetic_energy": "O 92%", "motion": "bends CO₃ groups"}, {"frequency_cm-1": 696, "symmetry": "Au (∥ b)", "relative_intensity": 0, "raman_active": false, "kinetic_energy": "O 92%", "motion": "bends CO₃ groups"}, {"frequency_cm-1": 696, "symmetry": "Bg", "relative_intensity": null, "raman_active": true, "kinetic_energy": "O 92%", "motion": "bends CO₃ groups"}, {"frequency_cm-1": 697, "symmetry": "Ag", "relative_intensity": null, "raman_active": true, "kinetic_energy": "O 93%", "motion": "bends CO₃ groups"}, {"frequency_cm-1": 699, "symmetry": "Bu (⊥ b)", "relative_intensity": 1, "raman_active": false, "kinetic_energy": "O 92%", "motion": "bends CO₃ groups"}, {"frequency_cm-1": 709, "symmetry": "Au (∥ b)", "relative_intensity": 2, "raman_active": false, "kinetic_energy": "O 92%", "motion": "bends CO₃ groups"}, {"frequency_cm-1": 710, "symmetry": "Bg", "relative_intensity": null, "raman_active": true, "kinetic_energy": "O 92%", "motion": "bends CO₃ groups"}, {"frequency_cm-1": 724, "symmetry": "Ag", "relative_intensity": null, "raman_active": true, "kinetic_energy": "O 91%", "motion": "bends CO₃ groups"}, {"frequency_cm-1": 726, "symmetry": "Bu (⊥ b)", "relative_intensity": 0, "raman_active": false, "kinetic_energy": "O 92%", "motion": "bends CO₃ groups"}, {"frequency_cm-1": 855, "symmetry": "Bu (⊥ b)", "relative_intensity": 3, "raman_active": false, "kinetic_energy": "C 79%, O 21%", "motion": "bends CO₃ groups"}, {"frequency_cm-1": 857, "symmetry": "Ag", "relative_intensity": null, "raman_active": true, "kinetic_energy": "C 78%, O 22%", "motion": "bends CO₃ groups"}, {"frequency_cm-1": 859, "symmetry": "Bu (⊥ b)", "relative_intensity": 0, "raman_active": false, "kinetic_energy": "C 78%, O 22%", "motion": "bends CO₃ groups"}, {"frequency_cm-1": 861, "symmetry": "Ag", "relative_intensity": null, "raman_active": true, "kinetic_energy": "C 78%, O 22%", "motion": "bends CO₃ groups"}, {"frequency_cm-1": 867, "symmetry": "Ag", "relative_intensity": null, "raman_active": true, "kinetic_energy": "C 78%, O 22%", "motion": "bends CO₃ groups"}, {"frequency_cm-1": 867, "symmetry": "Bu (⊥ b)", "relative_intensity": 2, "raman_active": false, "kinetic_energy": "C 79%, O 21%", "motion": "bends CO₃ groups"}, {"frequency_cm-1": 1080, "symmetry": "Bu (⊥ b)", "relative_intensity": 0, "raman_active": false, "kinetic_energy": "O 100%", "motion": "stretches C–O symmetrically"}, {"frequency_cm-1": 1080, "symmetry": "Ag", "relative_intensity": null, "raman_active": true, "kinetic_energy": "O 100%", "motion": "stretches C–O symmetrically"}, {"frequency_cm-1": 1090, "symmetry": "Ag", "relative_intensity": null, "raman_active": true, "kinetic_energy": "O 100%", "motion": "stretches C–O symmetrically"}, {"frequency_cm-1": 1091, "symmetry": "Bu (⊥ b)", "relative_intensity": 0, "raman_active": false, "kinetic_energy": "O 100%", "motion": "stretches C–O symmetrically"}, {"frequency_cm-1": 1095, "symmetry": "Bu (⊥ b)", "relative_intensity": 0, "raman_active": false, "kinetic_energy": "O 100%", "motion": "stretches C–O symmetrically"}, {"frequency_cm-1": 1096, "symmetry": "Ag", "relative_intensity": null, "raman_active": true, "kinetic_energy": "O 100%", "motion": "stretches C–O symmetrically"}, {"frequency_cm-1": 1376, "symmetry": "Au (∥ b)", "relative_intensity": 67, "raman_active": false, "kinetic_energy": "C 74%, O 26%", "motion": "stretches C–O antisymmetrically"}, {"frequency_cm-1": 1394, "symmetry": "Bg", "relative_intensity": null, "raman_active": true, "kinetic_energy": "C 74%, O 26%", "motion": "stretches C–O antisymmetrically"}, {"frequency_cm-1": 1424, "symmetry": "Bu (⊥ b)", "relative_intensity": 100, "raman_active": false, "kinetic_energy": "C 73%, O 27%", "motion": "stretches C–O antisymmetrically"}, {"frequency_cm-1": 1425, "symmetry": "Au (∥ b)", "relative_intensity": 27, "raman_active": false, "kinetic_energy": "C 73%, O 27%", "motion": "stretches C–O antisymmetrically"}, {"frequency_cm-1": 1426, "symmetry": "Bg", "relative_intensity": null, "raman_active": true, "kinetic_energy": "C 73%, O 27%", "motion": "stretches C–O antisymmetrically"}, {"frequency_cm-1": 1443, "symmetry": "Ag", "relative_intensity": null, "raman_active": true, "kinetic_energy": "C 72%, O 28%", "motion": "stretches C–O antisymmetrically"}, {"frequency_cm-1": 1474, "symmetry": "Bu (⊥ b)", "relative_intensity": 31, "raman_active": false, "kinetic_energy": "C 73%, O 27%", "motion": "stretches C–O antisymmetrically"}, {"frequency_cm-1": 1475, "symmetry": "Ag", "relative_intensity": null, "raman_active": true, "kinetic_energy": "C 73%, O 27%", "motion": "stretches C–O antisymmetrically"}, {"frequency_cm-1": 1477, "symmetry": "Au (∥ b)", "relative_intensity": 35, "raman_active": false, "kinetic_energy": "C 74%, O 26%", "motion": "stretches C–O antisymmetrically"}, {"frequency_cm-1": 1490, "symmetry": "Bg", "relative_intensity": null, "raman_active": true, "kinetic_energy": "C 73%, O 27%", "motion": "stretches C–O antisymmetrically"}, {"frequency_cm-1": 1496, "symmetry": "Bu (⊥ b)", "relative_intensity": 5, "raman_active": false, "kinetic_energy": "C 72%, O 28%", "motion": "stretches C–O antisymmetrically"}, {"frequency_cm-1": 1506, "symmetry": "Ag", "relative_intensity": null, "raman_active": true, "kinetic_energy": "C 72%, O 28%", "motion": "stretches C–O antisymmetrically"}]}, "ground_state": {"method": "r²SCAN", "program": "dft", "energy_above_hull_meV_per_atom": 0, "magnetic_order": "none"}, "notes_on_the_results": {"notes": ["The Born charges, as means over directions and each element's atoms, are 2.71 for Ba, 4.19 for La, 2.23 for C, −1.66 for O and −1.33 for F. A line's dipole needn't follow from the mean Born charges, since their principal values run from 0.19 to 3.61 for C and from −3.22 to −0.86 for O."]}, "run_times": {"this_property": ["r²SCAN DFPT Γ-point phonons, permittivity and Born charges with their ground state (32 atoms, 24 k-points, further k-points of its own for the field's response): 1.7 min on 16 vCPUs (AMD EPYC)."]}}